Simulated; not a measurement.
{"formula": "Ti5MnRh6", "space_group": "P2/m", "property": "altermagnetism and spin splitting", "method": {"name": "r²SCAN", "program": "dft", "known_error": "Its classing of a given order agreed with a second analysis for all 137 antiferromagnets in our tests, so it is as sure as the calculated order and structure."}, "notes": ["The remaining notes are on the crystal's structure and ground state.", "r²SCAN can give a metal moments that are too large, or that the real one lacks, and can choose the wrong order."], "structure": {"cell": {"a": 4.453, "b": 5.932, "c": 6.8, "beta": 102.44}, "sites": [["Ti", "1a", 0, 0, 0], ["Ti", "2m", 0.3212, 0, 0.671], ["Ti", "2n", 0.3208, 0.5, 0.6782], ["Mn", "1b", 0, 0.5, 0], ["Rh", "2j", 0.5, 0.2457, 0], ["Rh", "4o", 0.1887, 0.2505, 0.3458]], "relaxed_in": "r²SCAN", "starting_structure": "a calculated one from the Alexandria database"}, "values": {"is_altermagnet": false, "largest_spin_moment_within_a_sphere_μB": 4.01}, "ground_state": {"method": "r²SCAN", "program": "dft", "energy_above_hull_meV_per_atom": 16, "magnetic_order": "antiferromagnetic"}, "notes_on_the_results": {"notes": ["In the calculated order, spins are parallel out to 5.93 Å, and opposed in all of the Mn–Mn pairs at 6.80 Å and in all at 7.28 Å. The real crystal's pattern can be another.", "It isn't an altermagnet, since a translation takes one spin's atoms to the other's, which makes the two spins' bands the same at every k-point. None of the orders that were searched is one."]}}